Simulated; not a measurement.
{"formula": "BaCo2N2", "space_group": "I4/mcm", "property": "electric field gradients and quadrupole couplings", "method": {"name": "r²SCAN", "program": "dft", "known_error": "In our tests on 74 crystals, none a known magnet or with a U, 83 quadrupole couplings lay typically 10% from the measured ones, but small ones can be far off, and in four salts with nearly degenerate d orbitals Fe's Mössbauer splittings were mostly 1.6 to 3 times too large."}, "notes": ["The gradients are for atoms at rest. Vzz is the tensor's principal value of largest size. A coupling is the size of eQVzz/h, for the isotope's tabulated quadrupole moment Q (Stone, IAEA, INDC(NDS)-0833, 2021).", "The gradients are those of the magnetic state, whose order, uneven filling of the orbitals or slight distortion can give a site a gradient or an asymmetry that the structure's symmetry forbids. Where it makes a site's atoms differ, the largest is given. An NQR line leaves out the hyperfine field of that order, which would split it.", "The remaining notes are on the crystal's structure and ground state.", "r²SCAN puts the magnetic metals Cr, Fe and Co too low in energy beside many of their compounds, so this crystal's energy above the hull may be too high."], "caution": "Some of these results are doubtful; see the notes after them.", "structure": {"cell": {"a": 6.039, "c": 9.005}, "sites": [["Ba", "4a", 0, 0, 0.25], ["Co", "8h", 0.132, 0.632, 0], ["N", "8h", 0.3361, 0.8361, 0]], "relaxed_in": "r²SCAN", "starting_structure": "a calculated one from the Materials Project"}, "values": {"sites": {"Ba": {"Vzz_1e21_V_per_m2": -5.69, "asymmetry": 0.12, "isotope": "137Ba", "quadrupole_coupling_size_MHz": 32.5, "highest_NQR_line_MHz": 16.3}, "Co": {"Vzz_1e21_V_per_m2": -3.53, "asymmetry": 0.39, "Vzz_axis": "at right angles to c (towards a neighbouring N)", "isotope": "59Co", "quadrupole_coupling_size_MHz": 35.9, "highest_NQR_line_MHz": 7.57}, "N": {"Vzz_1e21_V_per_m2": 2.73, "asymmetry": 0.97, "isotope": "14N", "quadrupole_coupling_size_MHz": 1.35, "highest_NQR_line_MHz": 1.34}}}, "ground_state": {"method": "r²SCAN", "program": "dft", "energy_above_hull_meV_per_atom": 36, "magnetic_order": "antiferromagnetic", "kind_of_order_is_decided_in_this_method": false}, "notes_on_the_results": {"notes": ["By Löwdin's projections, Co's d orbitals hold 7.70 electrons, and dxy + dx²−y² − (dxz + dyz)/2 − dz² is +0.41, with z along the axis of Vzz. These counts move charge from anions to cations, so they compare only between sites with like neighbours, and to about 0.03 electron. A positive imbalance makes Vzz more positive, but uneven p orbitals, which aren't counted, often outweigh it.", "At Ba and N, a coarser mesh of k-points may change the gradient by up to a quarter, or by 0.04 × 10²¹ V/m² where it is small.", "Where the asymmetry is near 1, Vzz's sign and axis say little.", "The remaining notes are on the crystal's structure and ground state.", "The magnetic order is undecided, since the lowest states are too close to rank with confidence. DFT often gives a metal weak moments that the real one lacks, so this one's may not be real.", "In its magnetic order, a distortion strains the crystal by up to 0.6% and shifts atoms by up to 0.04 Å, which is averaged out in the structure that is given.", "Without a U, r²SCAN may turn an insulating nitride with moments into a metal: in our tests HSE06 opened a gap of over 0.3 eV in 12 of 40 such metals."]}, "run_times": {"this_property": ["r²SCAN single point with electric field gradients, 2 runs (10 atoms, spin-polarised): 90 s (1,152 k-points) and 2.6 min (2,400 k-points) on 16 vCPUs (AMD EPYC).", "r²SCAN single point (10 atoms, 8×8×8 k-mesh, spin-polarised): 38 s on 16 vCPUs (AMD EPYC).", "Together these used 75 vCPU-minutes."]}}